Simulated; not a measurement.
{"formula": "Ba2CaIr4Ge4", "space_group": "Cmcm", "property": "electric field gradients and quadrupole couplings", "method": {"name": "r²SCAN", "program": "dft", "known_error": "These runs use's own PAW data, which differ from the ground state's."}, "notes": ["The gradients are for atoms at rest. Vzz is the tensor's principal value of largest size. A coupling is the size of eQVzz/h, for the isotope's tabulated quadrupole moment Q (Stone, IAEA, INDC(NDS)-0833, 2021). A site's number counts its element's sites in the structure's order.", "Spin–orbit coupling is left out, which can move the gradients at and beside Ir. In our tests it moved some heavy elements' by next to nothing, and Bi's in Bi₂Se₃ by over half."], "caution": "Some of these results are doubtful; see the notes after them.", "values": {"sites": {"Ba": {"Vzz_1e21_V_per_m2": 10.4, "asymmetry": 0.02, "isotope": "137Ba", "quadrupole_coupling_size_MHz": 59.4, "highest_NQR_line_MHz": 29.7}, "Ca": {"Vzz_1e21_V_per_m2": -7.12, "asymmetry": 0.01, "isotope": "43Ca", "quadrupole_coupling_size_MHz": 7.02, "highest_NQR_line_MHz": 1.5}, "Ir1": {"Vzz_1e21_V_per_m2": 14.1, "asymmetry": 0.01, "Vzz_axis": "at 63° to its shortest bond (to Ge)", "isotope": "191Ir", "quadrupole_coupling_size_MHz": 278, "highest_NQR_line_MHz": 139}, "Ir2": {"Vzz_1e21_V_per_m2": -8.7, "asymmetry": 0.38, "Vzz_axis": "towards a neighbouring Ge", "isotope": "191Ir", "quadrupole_coupling_size_MHz": 172, "highest_NQR_line_MHz": 87.9}, "Ge1": {"Vzz_1e21_V_per_m2": -11.5, "asymmetry": 0.5, "isotope": "73Ge", "quadrupole_coupling_size_MHz": 54.7, "highest_NQR_line_MHz": 8.92}, "Ge2": {"Vzz_1e21_V_per_m2": -12.7, "asymmetry": 0.2, "isotope": "73Ge", "quadrupole_coupling_size_MHz": 60.2, "highest_NQR_line_MHz": 10.0}}}, "structure": {"cell": {"a": 10.881, "b": 7.509, "c": 11.669}, "sites": [["Ba", "8e", 0.212, 0, 0], ["Ca", "4c", 0, 0.0073, 0.25], ["Ir", "8f", 0, 0.3462, 0.6273], ["Ir", "8g", 0.1313, 0.3744, 0.25], ["Ge", "8f", 0, 0.327, 0.0782], ["Ge", "8g", 0.187, 0.6965, 0.25]], "relaxed_in": "r²SCAN", "starting_structure": "a guess, made by putting other elements into another crystal's structure, and relaxing or resizing it with learned potentials"}, "ground_state": {"method": "r²SCAN", "program": "dft", "energy_above_hull_meV_per_atom": 0, "magnetic_order": "none"}, "notes_on_the_results": {"notes": ["By Löwdin's projections in the DFT code, Ir1's d orbitals hold 8.10 electrons, and dxy + dx²−y² − (dxz + dyz)/2 − dz² is −0.01, with z along the axis of Vzz; Ir2's d orbitals hold 8.09 electrons, and dxy + dx²−y² − (dxz + dyz)/2 − dz² is +0.03, with z along the axis of Vzz. These counts move charge from anions to cations, so they compare only between sites with like neighbours, and to about 0.03 electron. A positive imbalance makes Vzz more positive, but uneven p orbitals, which aren't counted, often outweigh it.", "The gradient at Ir1 and Ir2 is less sure than the known error says.", "At Ba, Ca, Ge1 and Ge2, a coarser mesh of k-points may change the gradient by up to a quarter, or by 0.04 × 10²¹ V/m² where it is small."]}, "run_times": {"this_property": ["r²SCAN single point with electric field gradients (22 atoms, 384 k-points): 2.9 min on 4 vCPUs (Intel Xeon).", "r²SCAN single point with electric field gradients on a coarser k-mesh as a check (22 atoms, 240 k-points): 3.4 min on 4 vCPUs (Intel Xeon).", "r²SCAN single point (22 atoms, 240 k-points): 46 s on 16 vCPUs (AMD EPYC).", "Together these used 38 vCPU-minutes."]}}